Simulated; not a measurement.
{"reaction": "ZnH(NEt2) → ZnH2 + EtN=CHMe", "what": "β-Hydride elimination from NEt2 in (diethylamido)hydridozinc, in the gas", "ligands": {"NEt2": "diethylamido"}, "about": "Each species is calculated as one uncharged molecule in vacuum, in its lowest form found, whatever its form in a real solid, liquid or vapour. Molecules are chosen to fill series, and some have never been made.", "series": ["β-Hydride elimination from NEt2 in MH(NEt2), in the gas", "β-Hydride elimination from X in ZnHX, in the gas", "β-Hydride elimination from NEt2 in Zn(NEt2)Z, in the gas"], "method": {"program": "The DFT code, in Gaussian basis sets, with all electrons and scalar relativity (X2C).", "structures": "Shapes, conformers and spins were searched with the learned potential OrbMol-v2. The lowest few of each spin were then relaxed in PBE0-D3(BJ), which also gave the harmonic vibrations. That used x2c-TZVPPall on C and H, and the energies' basis on other atoms.", "energies": "Single points on those structures, each with a search for lower electronic states, in x2c-TZVPPall (quadruple zeta from K on) with added diffuse functions, and with no counterpoise correction. Open shells are unrestricted, and so is a singlet where that lowers it. Each species has the spin that is lowest in ωB97M-V, which is the main method. ωB97M(2) is a double hybrid.", "CCSD(T)": "On restricted Hartree–Fock orbitals, in x2c-TZVPPall, plus MP2's change on going to x2c-QZVPPall with added diffuse functions. Hf to Hg instead have cc-pwCVTZ-PP and cc-pwCVQZ-PP, with core potentials. The valence is correlated, with any shells just under it, and the rest is frozen. It isn't extrapolated to a complete basis.", "thermal_terms": "An ideal gas at 1 bar, of rigid rotors with PBE0-D3(BJ)'s unscaled harmonic vibrations. The entropy of modes under about 100 cm⁻¹ is damped by Grimme's formula. Only one conformer counts, so entropies and free energies of floppy molecules are rough. All the methods share these terms, and the spin–orbit shift.", "charges_and_bond_orders": "Intrinsic charges and spin populations come from the DFT code's own form of intrinsic atomic orbitals, and bond orders are Wiberg–Mayer indices in similar orbitals.", "spin_orbit_coupling": "Only degenerate radicals' first-order lowering is counted, from their PBE0 orbitals, or for a free atom from the DFT code's built-in PBE atom."}, "check_against_measurements": "This kind of step is unchecked, as the check had no such case. On 16 measured enthalpies of reductive elimination (of H2, CH4, SiH4 or a halogen, mostly from groups 13 and 14), ωB97M-V is off by a mean of 11 kJ/mol (3.7%), and passes the marks that were set beforehand.", "check_of_the_search": "Of 139 random reactions that were searched again, with 2.5 times the effort and other random starts, 0 of 263 species and 2 of 32 saddles came out over 4 kJ/mol lower. The largest fall in a barrier was 41 kJ/mol (13%). The reaction enthalpies moved by a mean of 0.1 kJ/mol (0.04%). That leaves out 1 whose repeat hadn't ended.", "products_less_reactants": {"enthalpy_at_298_K_kJ_per_mol": {"ωB97M-V": 94.2, "PBE0-D3(BJ)": 104.9, "r²SCAN-D4": 103.4, "ωB97M(2)": 102.5, "CCSD(T)": 110.5}, "agreement": "The 5 values agree on its sign. They span 16 kJ/mol, or 17% of ωB97M-V's.", "its_parts_kJ_per_mol": {"ωB97M-V electronic energy": 111.0, "spin–orbit shift": 0.0, "PBE0-D3(BJ) zero-point energy": -20.0, "heating to 298 K": 3.1}, "PBE0-D3(BJ)_entropy_at_298_K_J_per_mol_K": 154, "ωB97M-V_Gibbs_energy_at_1_bar_kJ_per_mol": {"298 K": 48, "500 K": 16, "700 K": -17}, "D3(BJ)_dispersion's_part_of_PBE0's_value_kJ_per_mol": 10.9}, "barrier": {"path": "One step, in the reactant's spin, in which a hydrogen moves from the ligand's β carbon to the centre, through a four-membered ring. No other mechanism was searched, and one may be faster.", "search": "It's the lowest found in 24 tries with the learned potential OrbMol-v2, refined in PBE0-D3(BJ). Only the potential's own saddle, which lies close by, was followed downhill to both sides.", "check_against_measurements": "This reaction counts as unchecked, as the check had too few cases like it. A check on 9 measured activation energies (of β-hydride elimination from alkyls of B, Al and Ga, and of the decay of SiH4, Si2H6 and GeH4) missed its marks, as only 5 gave a saddle in PBE0. With ωB97M-V added for such saddles, 9 of the same cases give one, and ωB97M-V is off by a mean of 10 kJ/mol (6.3%), and most on Si2H6, whose saddle lies under its products. Its changes between like molecules are 83% off, and too few are clear for a verdict.", "from_the_separate_reactants_to_the_saddle_without_tunnelling": {"enthalpy_at_298_K_kJ_per_mol": {"ωB97M-V": 166.4, "PBE0-D3(BJ)": 163.5, "r²SCAN-D4": 152.5, "ωB97M(2)": 168.7, "CCSD(T)": 163.2}, "agreement": "The 5 values agree on its sign. They span 16 kJ/mol, or 10% of ωB97M-V's.", "its_parts_kJ_per_mol": {"ωB97M-V electronic energy": 183.4, "spin–orbit shift": 0.0, "PBE0-D3(BJ) zero-point energy": -16.5, "heating to 298 K": -0.5}, "PBE0-D3(BJ)_entropy_at_298_K_J_per_mol_K": 6, "ωB97M-V_Gibbs_energy_at_1_bar_kJ_per_mol": {"298 K": 165, "500 K": 163, "700 K": 161}, "D3(BJ)_dispersion's_part_of_PBE0's_value_kJ_per_mol": 0.2}, "saddle_in_PBE0-D3(BJ)": {"imaginary_wavenumber_cm⁻¹": 721, "breaking": [{"bond": "C–H", "length_Å": 1.636, "order": 0.42}, {"bond": "Zn–N", "length_Å": 2.049, "order": 0.15}], "forming": [{"bond": "Zn–H", "length_Å": 1.68, "order": 0.17}], "moving_hydrogen's_intrinsic_charge_e": -0.38, "centre's_intrinsic_charge_e": 1.23, "atoms_Å": "Zn 0.000 0.000 0.000; H 0.815 -0.413 1.203; C -0.646 3.460 0.798; C -0.628 2.716 -0.518; N -1.369 1.466 -0.417; C -1.403 0.745 -1.548; C -2.488 -0.280 -1.698; H -1.673 3.671 1.098; H -0.185 2.862 1.587; H -0.104 4.404 0.721; H 0.421 2.548 -0.830; H -1.068 3.341 -1.307; H -1.089 1.213 -2.487; H -0.131 -0.280 -1.651; H -2.254 -1.003 -2.479; H -3.410 0.246 -1.962; H -2.671 -0.803 -0.758"}}, "rates": {"method": "Transition-state theory for this one path, with no tunnelling or recrossing. It's capped where the step or its reverse would outrun the collisions of hard spheres 5 Å across. It's the forward rate alone, in the high-pressure limit, so a small molecule at a reactor's pressure can be far slower, and a surface far faster. The rates aren't checked against measurements, and an error of 10 kJ/mol changes one 8-fold at 300 °C. The methods share their entropies, whose error can be tenfold too, and isn't in the spread.", "200 °C": {"log10_of_the_rate_per_s": {"ωB97M-V": -5.0, "PBE0-D3(BJ)": -4.7, "r²SCAN-D4": -3.5, "ωB97M(2)": -5.3, "CCSD(T)": -4.7}, "spread_across_methods_in_powers_of_ten": 1.8, "in_ωB97M-V": {"set_by": "the saddle", "ΔH_kJ_per_mol": 167, "log10_of_the_prefactor_of_exp(−ΔH/RT)_per_s": 13.4}}, "300 °C": {"log10_of_the_rate_per_s": {"ωB97M-V": -1.7, "PBE0-D3(BJ)": -1.4, "r²SCAN-D4": -0.4, "ωB97M(2)": -1.9, "CCSD(T)": -1.4}, "spread_across_methods_in_powers_of_ten": 1.5, "in_ωB97M-V": {"set_by": "the saddle", "ΔH_kJ_per_mol": 167, "log10_of_the_prefactor_of_exp(−ΔH/RT)_per_s": 13.5}}, "400 °C": {"log10_of_the_rate_per_s": {"ωB97M-V": 0.6, "PBE0-D3(BJ)": 0.9, "r²SCAN-D4": 1.7, "ωB97M(2)": 0.5, "CCSD(T)": 0.9}, "spread_across_methods_in_powers_of_ten": 1.3, "in_ωB97M-V": {"set_by": "the saddle", "ΔH_kJ_per_mol": 167, "log10_of_the_prefactor_of_exp(−ΔH/RT)_per_s": 13.6}}}, "species": [{"species": "ZnH(NEt2)", "name": "(diethylamido)hydridozinc", "formula": "C4H11NZn", "spin": "singlet", "starts_relaxed": {"by the learned potential": 32, "by DFT, until clearly higher": 1}, "in_PBE0-D3(BJ)": {"bonds_to_the_centre": [{"ligand": "H", "count": 1, "distances_Å": {"Zn–H": 1.505}, "bond_order": 0.63, "relaxed_force_constant_N_per_m": 236, "ligand's_intrinsic_charge_e": -0.47}, {"ligand": "NEt2", "count": 1, "distances_Å": {"Zn–N": 1.813}, "bond_order": 0.45, "relaxed_force_constant_N_per_m": 335, "ligand's_intrinsic_charge_e": -0.7}], "angles_degrees": {"H–Zn–N": [180]}, "centre's_charge_e": {"intrinsic": 1.17, "Bader": 0.87}, "dipole_moment_D": 0.7, "highest_filled_level_eV": -5.7, "orbital_gap_eV": 5.45, "zero_point_energy_kJ_per_mol": 379.2, "entropy_at_298_K_J_per_mol_K": 377, "strongest_harmonic_infrared_bands_[cm⁻¹,km/mol]": [[1227, 90], [1246, 67], [2011, 125], [2947, 323], [3125, 62]], "atoms_Å": "Zn 0.000 0.000 0.000; H -0.130 -0.772 1.285; C 0.984 2.828 -0.243; C 0.633 2.283 -1.611; N 0.157 0.929 -1.549; C -0.188 0.382 -2.832; C -0.687 -1.043 -2.731; H 0.110 2.825 0.415; H 1.773 2.231 0.226; H 1.345 3.855 -0.306; H 1.521 2.349 -2.262; H -0.123 2.937 -2.074; H -0.961 0.999 -3.320; H 0.683 0.409 -3.509; H -0.944 -1.445 -3.712; H -1.584 -1.100 -2.107; H 0.078 -1.697 -2.298"}}, {"species": "ZnH2", "name": "zinc dihydride", "formula": "H2Zn", "spin": "singlet", "starts_relaxed": {"by the learned potential": 8, "by DFT, until clearly higher": 3}, "in_PBE0-D3(BJ)": {"bonds_to_the_centre": [{"ligand": "H", "count": 2, "distances_Å": {"Zn–H": 1.527}, "bond_order": 0.51, "relaxed_force_constant_N_per_m": 222, "ligand's_intrinsic_charge_e": -0.51}], "angles_degrees": {"H–Zn–H": [180]}, "centre's_charge_e": {"intrinsic": 1.02, "Bader": 0.73}, "dipole_moment_D": 0.0, "highest_filled_level_eV": -8.05, "orbital_gap_eV": 7.32, "zero_point_energy_kJ_per_mol": 31.2, "entropy_at_298_K_J_per_mol_K": 201, "strongest_harmonic_infrared_bands_[cm⁻¹,km/mol]": [[662, 300], [1944, 315]], "atoms_Å": "Zn 0.000 0.000 0.000; H 1.428 -0.131 0.524; H -1.428 0.131 -0.524"}}, {"species": "EtN=CHMe", "name": "N-ethylethanimine", "formula": "C4H9N", "smiles": "CC=NCC", "spin": "singlet"}], "run_times": ["search over shapes, conformers and spins, with the learned potential OrbMol-v2, 3 runs (3 to 17 atoms): 14 to 92 s each on 4 vCPUs (AMD EPYC).", "PBE0-D3(BJ) relaxations and vibrations, in the DFT code (17 atoms): 140 s on 8 vCPUs (AMD EPYC).", "single points in four functionals, with PBE0's charges and bond orders, in the DFT code, 2 runs (17 atoms): 86 to 112 s each on 8 vCPUs (AMD EPYC).", "PBE0-D3(BJ) relaxations and vibrations, in the DFT code, 2 runs (3 to 14 atoms): 23 s each on 4 vCPUs (AMD EPYC).", "single points in four functionals, with PBE0's charges and bond orders, in the DFT code, 2 runs (3 to 14 atoms): 10 to 47 s each on 4 vCPUs (AMD EPYC).", "CCSD(T) in a triple-zeta basis, and MP2 in a quadruple-zeta one, in the DFT code, 3 runs (14 to 17 atoms): 19 to 296 s each on 16 vCPUs (AMD EPYC).", "CCSD(T) in a triple-zeta basis, and MP2 in a quadruple-zeta one, in the DFT code (3 atoms): 8 s on 4 vCPUs (AMD EPYC).", "search for the saddle point, with the learned potential OrbMol-v2 (17 atoms): 310 s on 4 vCPUs (AMD EPYC).", "PBE0-D3(BJ) saddle search and vibrations, in the DFT code (17 atoms): 118 s on 8 vCPUs (AMD EPYC)."]}